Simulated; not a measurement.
{"formula": "SrCa(CO3)2", "space_group": "Pmc2_1", "property": "electric field gradients and quadrupole couplings", "method": {"name": "r²SCAN", "program": "dft", "known_error": "In our tests on 74 crystals, 83 quadrupole couplings of various elements lay typically 10% from the measured ones, and within 25% four times in five, though small ones can be far off."}, "notes": ["The gradients are for atoms at rest. Vzz is the tensor's principal value of largest size. A coupling is the size of eQVzz/h, for the isotope's tabulated quadrupole moment Q (Stone, IAEA, INDC(NDS)-0833, 2021). A site's number counts its element's sites in the structure's order.", "The remaining notes are on the crystal's structure and ground state.", "The gap in r²SCAN is typically 20 to 30% too narrow, by our tests."], "caution": "Some of these results are doubtful; see the notes after them.", "values": {"sites": {"Sr": {"Vzz_1e21_V_per_m2": 1.99, "asymmetry": 0.44, "isotope": "87Sr", "quadrupole_coupling_size_MHz": 14.7, "highest_NQR_line_MHz": 2.41}, "Ca": {"Vzz_1e21_V_per_m2": -1.18, "asymmetry": 0.22, "isotope": "43Ca", "quadrupole_coupling_size_MHz": 1.17, "highest_NQR_line_MHz": 0.249}, "C1": {"Vzz_1e21_V_per_m2": 3.18, "asymmetry": 0.21}, "C2": {"Vzz_1e21_V_per_m2": 3.06, "asymmetry": 0.02}, "O1": {"Vzz_1e21_V_per_m2": -13.4, "asymmetry": 0.73, "Vzz_axis": "along a", "isotope": "17O", "quadrupole_coupling_size_MHz": 8.27, "highest_NQR_line_MHz": 2.29}, "O2": {"Vzz_1e21_V_per_m2": 11.7, "asymmetry": 0.99, "isotope": "17O", "quadrupole_coupling_size_MHz": 7.26, "highest_NQR_line_MHz": 1.92}, "O3": {"Vzz_1e21_V_per_m2": 12.2, "asymmetry": 0.87, "Vzz_axis": "towards a neighbouring C", "isotope": "17O", "quadrupole_coupling_size_MHz": 7.54, "highest_NQR_line_MHz": 2.04}, "O4": {"Vzz_1e21_V_per_m2": 11.7, "asymmetry": 0.88, "Vzz_axis": "towards a neighbouring C", "isotope": "17O", "quadrupole_coupling_size_MHz": 7.24, "highest_NQR_line_MHz": 1.95}}}, "structure": {"cell": {"a": 5.246, "b": 6.392, "c": 7.344}, "sites": [["Sr", "2a", 0, 0.1115, 0], ["Ca", "2b", 0.5, 0.4824, 0.2946], ["C", "2a", 0, 0.414, 0.5834], ["C", "2b", 0.5, 0.0384, 0.3222], ["O", "2a", 0, 0.2437, 0.6702], ["O", "2b", 0.5, 0.1503, 0.881], ["O", "4c", 0.211, 0.4922, 0.0409], ["O", "4c", 0.2884, 0.1373, 0.2967]], "relaxed_in": "r²SCAN", "starting_structure": "a calculated one from the Materials Project"}, "ground_state": {"method": "r²SCAN", "program": "dft", "energy_above_hull_meV_per_atom": 3, "magnetic_order": "none"}, "notes_on_the_results": {"notes": ["By Löwdin's projections, O1's p orbital along the axis of Vzz holds 1.82 electrons, and the two across it 1.51 each on average; O2's p orbital along the axis of Vzz holds 1.43 electrons, and the two across it 1.72 each on average; O3's p orbital along the axis of Vzz holds 1.42 electrons, and the two across it 1.73 each on average. These counts move charge from anions to cations, so they compare only between sites with like neighbours, and to about 0.03 electron. They can explain a change of tens of percent in a gradient, but no smaller one.", "Where the asymmetry is near 1, Vzz's sign and axis say little."]}, "run_times": {"this_property": ["r²SCAN single point with electric field gradients (20 atoms, 160 k-points): 23 s on 4 vCPUs (AMD EPYC).", "r²SCAN single point (20 atoms, 160 k-points): 34 s on 4 vCPUs (AMD EPYC).", "Together these used 3.8 vCPU-minutes."]}}